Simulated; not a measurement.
{"formula": "AgTe2S4", "space_group": "C2/m", "property": "relaxed structure and formation energy", "method": {"name": "r²SCAN+rVV10", "program": "dft"}, "notes": ["The values with spin–orbit coupling rest on a further run, with no atom moved. All the others leave it out.", "The hull is built from a list of measured and predicted phases of these elements, in the same method. Most of those were relaxed by a learned potential and then loosely by DFT, which in a few left the potential's cell as it was.", "In our tests the cohesive energies of 22 transition metals missed by 0.4 eV per atom on average, and a compound carries its elements' errors in proportion.", "A label such as Te1 counts that element's sites, in the structure's order.", "The formation energy is relative to fcc Ag, trigonal Te and orthorhombic S₈.", "Our list of phases has no other structure of this formula, so none was compared.", "r²SCAN+rVV10 puts Cu's and Ag's filled d levels too high, so such a compound's gap is typically 0.6 to 1.1 eV too narrow, and can close."], "caution": "Some of these results are doubtful; see the notes after them.", "structure": {"cell": {"a": 14.008, "b": 7.582, "c": 7.349, "beta": 110.97}, "sites": [["Ag", "4i", 0.4378, 0, 0.7878], ["Te", "2a", 0, 0, 0], ["Te", "2c", 0, 0, 0.5], ["Te", "4e", 0.25, 0.25, 0], ["S", "4i", 0.2041, 0, 0.2188], ["S", "4i", 0.263, 0, 0.7604], ["S", "8j", 0.0453, 0.2441, 0.7782]], "relaxed_in": "r²SCAN+rVV10", "before_relaxation": {"source": "a calculated one from the Alexandria database", "space_group": "C2/m", "cell": {"a": 14.089, "b": 7.718, "c": 7.592, "beta": 112.07}, "sites": [["Ag", "4i", 0.4396, 0, 0.7853], ["Te", "2a", 0, 0, 0], ["Te", "2c", 0, 0, 0.5], ["Te", "4e", 0.25, 0.25, 0], ["S", "4i", 0.2056, 0, 0.21], ["S", "4i", 0.2652, 0, 0.7715], ["S", "8j", 0.042, 0.238, 0.7772]]}}, "values": {"formation_energy_eV_per_atom": 0.093, "energy_above_hull_meV_per_atom": 133, "cohesive_energy_eV_per_atom": 2.83, "band_gap_eV": 0.0, "states_at_fermi_level_per_eV_per_atom": 0.03, "unenhanced_sommerfeld_coefficient_mJ_per_K2_per_mol_of_atoms": 0.07, "density_g_per_cm3": 4.48, "volume_Å3_per_atom": 26.03, "magnetic_order": "none", "formation_energy_with_spin_orbit_eV_per_atom": 0.101, "band_gap_with_spin_orbit_eV": 0.0, "states_at_fermi_level_with_spin_orbit_per_eV_per_atom": 0.05, "dimensions_of_bonding": 3, "is_polar": false, "nearest_neighbours_Å": {"Ag–S": 2.38, "Te–S": 2.64}, "neighbours": {"Ag": "3 S (1 at 2.38 and 2 at 2.47 Å) and 1 Ag at 2.98 Å [AgS₃ trigonal plane]", "Te1 and Te3": "6 S at 2.64 to 2.75 Å [TeS₆ octahedron, angles 84 to 96°]", "Te2": "4 S at 2.66 Å [TeS₄ square]", "S1": "3 Te (2 at 2.71 and 1 at 2.73 Å)", "S2": "1 Ag at 2.38 Å and 2 Te at 2.64 Å", "S3": "1 Ag at 2.47 Å and 3 Te (1 at 2.66, 1 at 2.69 and 1 at 2.75 Å)"}, "lowest_mixture_of_other_formulas": [{"formula": "AgS2", "space_group": "Pa-3", "share_of_atoms": 0.429, "formation_energy_eV_per_atom": -0.093, "structure_is_by_analogy": true}, {"formula": "S", "share_of_atoms": 0.286}, {"formula": "Te", "share_of_atoms": 0.286}], "energy_above_that_mixture_meV_per_atom": 133}, "notes_on_the_results": {"notes": ["DFT reaches this structure both by itself and after a learned potential has taken the relaxation's first steps. No distortion of lower symmetry was looked for, except any that an order of spins or orbitals brings, so the crystal may be unstable against one.", "The states at the Fermi level are averaged over about 0.1 eV. Its bands overlap so little that this average may be what gives it most of them, so they and the Sommerfeld coefficient are only rough.", "Through its 3 S, Ag shares corners with 8 Te. Through its 6 S, Te1 shares edges with 6 Te, and corners with 4 Ag. Through its 4 S, Te2 shares edges with 2 Te, and corners with 4 Ag and 4 Te (Te–S–Te 112°). Through its 6 S, Te3 shares edges with 4 Te, and corners with 4 Ag and 2 Te (Te–S–Te 112°).", "No lower state came from starting with parallel spins.", "It has no gap, as the valence and conduction bands overlap, by at least 0.14 eV.", "With spin–orbit coupling it has no gap, as the valence and conduction bands overlap by at least 0.12 eV. Without it there is none, as they overlap by at least 0.14 eV. The two overlaps come from different k-points, so a change in them needn't all be the coupling's."], "on_the_method": {"known_error": "On compounds with a large volume per atom in our tests, it missed measured formation enthalpies by 0.06 eV per atom and volumes by 1.7% on average. Its competing phases and elements may have used any of our builds. Put on one zero, their energies agreed within 0.13 meV per atom in nine of ten, but about one magnetic run in fifty ended in another state."}}, "run_times": {"relaxation_and_ground_state": ["The learned potential PET-MAD, first guess at the structure, which DFT may not use (14 atoms): 12 s on 4 vCPUs (Intel Xeon).", "r²SCAN+rVV10 single point, 2 runs (14 atoms, 24 k-points, spin-polarised): 20 s each on 4 vCPUs (AMD EPYC).", "r²SCAN+rVV10 single point, 5 runs (14 atoms): from 7 s (96 k-points, light settings) to 14 s (245 k-points) on 16 vCPUs (AMD EPYC), summing to 52 s.", "r²SCAN+rVV10 relaxation, 3 runs (14 atoms): from 10 s (24 k-points, 5 steps) to 15 s (120 k-points, 4 steps) on 16 vCPUs (AMD EPYC), summing to 40 s.", "r²SCAN+rVV10 single point with band energies, 2 runs (14 atoms, 135 k-points): 11 s (bands at 20 k-points) and 27 s (bands at 196 k-points) on 16 vCPUs (AMD EPYC).", "r²SCAN+rVV10 single point with density of states (14 atoms, 60 k-points, 480-point k-mesh for the density of states): 19 s on 16 vCPUs (AMD EPYC).", "r²SCAN+rVV10+SOC single point with density of states (14 atoms, 60 k-points, 480-point k-mesh for the density of states): 45 s on 16 vCPUs (AMD EPYC).", "r²SCAN+rVV10+SOC single point with band energies (14 atoms, 60 k-points, bands at 11 k-points): 17 s on 16 vCPUs (AMD EPYC).", "Together these used 60 vCPU-minutes."]}}